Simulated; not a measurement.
{"formula": "LuPtBi", "space_group": "F-43m", "property": "sound speeds, the Debye temperature, and rough estimates of the thermal conductivity", "method": {"name": "Christoffel's equation for sound, starting from the crystal as relaxed in rev-vdW-DF2", "program": "VASP 6.6.1", "run_in": "rev-vdW-DF2", "by_quantity": ["Debye temperature, longitudinal speed of sound, transverse speed of sound: rev-vdW-DF2, from the elastic constants"], "in_general": "The elastic constants, from strained cells in the ground state's own method, give the speeds and the Debye temperature. Cahill's model gives the conductivity of a glass, and Slack's formula a rough one for the crystal, with no scattering calculated and the anharmonicity guessed from Poisson's ratio. In our test on 51 measured crystals, with r²SCAN's elastic constants, Slack's was typically off by a factor of 2.6, either way. The ground state's own program gives the stresses. Our own scripts fit the elastic constants to them, and apply the published formulas."}, "structure": {"cell": {"a": 6.635}, "sites": [["Lu", "4a", 0, 0, 0], ["Pt", "4c", 0.25, 0.25, 0.25], ["Bi", "4b", 0.5, 0.5, 0.5]], "relaxed_in": "rev-vdW-DF2", "starting_structure": "a calculated one from the Materials Project"}, "values": {"longitudinal_sound_speed_of_a_polycrystal_in_km/s": 3.4, "shear_sound_speed_of_a_polycrystal_in_km/s": 1.77, "Debye_mean_of_the_sound_speeds_in_km/s": 1.98, "highest_sound_speed_in_any_direction_in_km/s": 3.42, "lowest_sound_speed_in_any_direction_in_km/s": 1.73, "acoustic_impedance_of_a_polycrystal_in_MRayl": 44.8, "Debye_temperature_from_the_elastic_constants_in_K": 203, "least_lattice_thermal_conductivity_at_300_K_by_Cahill's_model_in_W/(m_K)": 0.44, "lattice_thermal_conductivity_at_300_K_by_Slack's_formula_in_W/(m_K)": null}, "notes_on_the_results": {"notes": ["Sound, from the elastic constants by VASP's rev-vdW-DF2: in a polycrystal 3.40 km/s lengthwise and 1.77 in shear, from a bulk modulus of 97.6 GPa, a shear modulus of 41.2 GPa and a density of 13.17 g/cm³. Its acoustic impedance is 44.8 MRayl.", "The three waves' speeds in km/s are 3.38, 1.79 and 1.79 along a. Over all directions they range from 1.73 to 3.42.", "Debye temperature: 203 K, from a mean speed of 1.98 km/s, which is over the single crystal's directions and weights the slowest waves most.", "Cahill's model gives 0.44 W/(m K) at 300 K for the conductivity that its lattice would have as a glass, which is roughly the least that it could have.", "In rev-vdW-DF2 it is a metal, whose electrons carry and scatter heat, so Slack's estimate is left out."]}, "run_times": {"this_calculation": ["The learned potential PET-OMat, finite-difference Hessian to precondition DFT's relaxation, 2 runs (3 atoms): 9 to 10 s each on 4 vCPUs (AMD EPYC).", "VASP, rev-vdW-DF2 relaxation in a fixed cell for the elastic constants, 2 runs (3 atoms, 16×16×16 k-mesh, 3 steps): 5.9 to 7.4 min each on 16 vCPUs (AMD EPYC).", "Together these used 3.6 vCPU-hours."]}}